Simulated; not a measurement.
{"formula": "CuInHfSeS2", "space_group": "Cmcm", "property": "electric field gradients and quadrupole couplings", "method": {"name": "r²SCAN", "program": "dft", "known_error": "In our tests on 74 crystals, 83 quadrupole couplings of various elements lay typically 10% from the measured ones, and within 25% four times in five, though small ones can be far off."}, "notes": ["The gradients are for atoms at rest. Vzz is the tensor's principal value of largest size. A coupling is the size of eQVzz/h, for the isotope's tabulated quadrupole moment Q (Stone, IAEA, INDC(NDS)-0833, 2021).", "Spin–orbit coupling is left out, which can move the gradients at and beside In and Hf. In our tests it moved some heavy elements' by next to nothing, and Bi's in Bi₂Se₃ by over half.", "The remaining notes are on the crystal's structure and ground state.", "r²SCAN puts Cu's and Ag's filled d levels too high, so such a compound's gap is typically 0.6 to 1.1 eV too narrow, and can close."], "caution": "Some of these results are doubtful; see the notes after them.", "structure": {"cell": {"a": 3.715, "b": 14.321, "c": 9.993}, "sites": [["Cu", "4c", 0, 0.4604, 0.25], ["In", "4c", 0, 0.7548, 0.25], ["Hf", "4a", 0, 0, 0], ["Se", "4c", 0, 0.072, 0.25], ["S", "8f", 0, 0.3815, 0.0532]], "relaxed_in": "r²SCAN", "starting_structure": "a calculated one from the Open Quantum Materials Database"}, "values": {"sites": {"Cu": {"Vzz_1e21_V_per_m2": 1.29, "asymmetry": 0.19, "Vzz_axis": "along a", "isotope": "63Cu", "quadrupole_coupling_size_MHz": 6.85, "highest_NQR_line_MHz": 3.44}, "In": {"Vzz_1e21_V_per_m2": -3.31, "asymmetry": 0.92, "isotope": "115In", "quadrupole_coupling_size_MHz": 61.9, "highest_NQR_line_MHz": 9.58}, "Hf": {"Vzz_1e21_V_per_m2": 11.3, "asymmetry": 0.04, "isotope": "177Hf", "quadrupole_coupling_size_MHz": 919, "highest_NQR_line_MHz": 197}, "Se": {"Vzz_1e21_V_per_m2": 4.8, "asymmetry": 0.35}, "S": {"Vzz_1e21_V_per_m2": 2.82, "asymmetry": 0.09, "isotope": "33S", "quadrupole_coupling_size_MHz": 4.74, "highest_NQR_line_MHz": 2.37}}}, "ground_state": {"method": "r²SCAN", "program": "dft", "energy_above_hull_meV_per_atom": 105, "magnetic_order": "none"}, "notes_on_the_results": {"notes": ["By Löwdin's projections, Cu's d orbitals hold 9.73 electrons, and dxy + dx²−y² − (dxz + dyz)/2 − dz² is −0.04, with z along the axis of Vzz. These counts move charge from anions to cations, so they compare only between sites with like neighbours, and to about 0.03 electron. A positive imbalance makes Vzz more positive, but uneven p orbitals, which aren't counted, often outweigh it.", "Where the asymmetry is near 1, Vzz's sign and axis say little."]}, "run_times": {"this_property": ["r²SCAN single point with electric field gradients (12 atoms, 144 k-points): 20 s on 4 vCPUs (AMD EPYC).", "r²SCAN single point (12 atoms, 144 k-points): 30 s on 4 vCPUs (AMD EPYC).", "Together these used 3.3 vCPU-minutes."]}}